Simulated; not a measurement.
{"formula": "Cd3BeSe4", "space_group": "P-43m", "property": "point defect", "of": {"defect": "Se vacancy"}, "method": {"name": "DD-RSH-CAM supercell at one k-point, with the atoms held where r²SCAN+rVV10 left them after a search in PBEsol, and corrected for its size", "program": "VASP 6.6.1, with our DFT code for the band gap and the permittivities, and pydefect 0.10.1 for the correction", "known_error": "Seven anion vacancies' levels were 0.2 eV from measured ones on average."}, "notes": ["Charges from +2 to −4 were calculated, in a supercell of 48 atoms whose images lie 10.1 Å apart. There, at one mean-value k-point, away from Γ, VASP relaxed 20 defect structures with PBEsol, and then, with r²SCAN+rVV10, the best at each charge that the defect held. A relaxation stops, often at its first step in the second functional, once it is predicted to gain under 4 meV more in the first or 8 meV in the second, and that gain is counted. One that runs out of steps may have up to 50 meV left. The size correction (after Kumagai and Oba) uses a static permittivity of 9.6.", "The remaining notes are on the crystal's structure and ground state.", "The gap in r²SCAN+rVV10 is typically 20 to 30% too narrow, by our tests."], "values": {"host_band_gap_eV": 2.6, "stable_charges": [2, 0], "transition_levels": [{"charges": "+2/0", "above_valence_band_eV": 1.31, "below_conduction_band_eV": 1.29}]}, "structure": {"cell": {"a": 5.855}, "sites": [["Cd", "3c", 0, 0.5, 0.5], ["Be", "1a", 0, 0, 0], ["Se", "4e", 0.2238, 0.2238, 0.2238]], "relaxed_in": "r²SCAN+rVV10", "starting_structure": "a calculated one from the Alexandria database"}, "ground_state": {"method": "r²SCAN+rVV10", "program": "our DFT code", "energy_above_hull_meV_per_atom": 37, "magnetic_order": "none"}, "notes_on_the_results": {"notes": ["VASP then ran DD-RSH-CAM on five of the defect's structures and on the perfect cell, with the atoms held. Those are the states that were stable in r²SCAN or might become so, and the hybrid hasn't tested any other charge. The valence-band top is the perfect cell's highest level, moved by r²SCAN's step from its k-point to the true top, and the gap of 2.6 eV is DD-RSH-CAM's by our DFT code. DD-RSH-CAM's share of exact exchange falls from 100% at short range to 16% at long range, which is the inverse of the crystal's electronic permittivity, and is half way between at 0.4 Å.", "As the Fermi level rises through the gap, the defect's charge goes from +2 to 0. (+2/0) lies 1.31 eV above the valence-band top and 1.29 eV below the conduction-band bottom. It takes more than one electron at once (negative U), and there the charge +1 lies 0.48 eV higher. No negative state was found to be stable in the gap.", "Counting from the valence-band top, the study from r²SCAN+rVV10's energies, in HSE06's gap of 2.1 eV, has (+2/0) at 0.74 eV. That puts (+2/0) 1.38 eV below HSE06's conduction-band bottom.", "At a charge of +2, its nearest Be (at first 2.27 Å away) moves about 0.65 Å outwards, and its 3 nearest Cd (at first 2.64 Å away) move about 0.55 Å outwards. At a charge of 0, its nearest Be (at first 2.27 Å away) moves about 0.7 Å outwards, and its 3 nearest Cd (at first 2.64 Å away) move about 0.55 Å inwards."]}, "run_times": {"this_property": ["Our DFT code, r²SCAN DFPT permittivity and Born charges with their ground state (8 atoms, 5×5×5 k-mesh, further k-points of its own for the field's response): 50 s on 4 vCPUs (Intel Xeon 6975P-C).", "Our DFT code, RPA@r²SCAN dielectric matrix at one q-point with its ground state (8 atoms, 4 k-points, 837 empty bands, 150 eV screening cutoff): 11 s on 16 vCPUs (AMD EPYC).", "Our DFT code, DD-RSH-CAM single point (8 atoms, 54 k-points): 17 s on 16 vCPUs (AMD EPYC).", "Our DFT code, DD-RSH-CAM's screened stand-in single point with band energies (8 atoms, 54 k-points, bands at 1 k-point): 24 s on 16 vCPUs (AMD EPYC).", "Our DFT code, r²SCAN single point, 2 runs (8 atoms): 6 s (54 k-points) and 11 s (256 k-points) on 4 vCPUs (AMD EPYC).", "Our DFT code, r²SCAN single point with band energies, 2 runs (8 atoms, 54 k-points): 7 s (bands at 6 k-points) and 8 s (bands at 19 k-points) on 4 vCPUs (AMD EPYC).", "Our DFT code, HSE06 single point with band energies (8 atoms, 54 k-points, bands at 1 k-point): 24 s on 16 vCPUs (AMD EPYC).", "Our DFT code, r²SCAN single point with band energies (8 atoms, 5×5×5 k-mesh, bands at 4 k-points): 7 s on 4 vCPUs (AMD EPYC).", "Our DFT code, r²SCAN DFPT Γ-point phonons, permittivity and Born charges with their ground state (8 atoms, 5×5×5 k-mesh, further k-points of its own for the field's response): 39 s on 16 vCPUs (AMD EPYC).", "pydefect, finite-size charge corrections, 26 runs: 2 to 3 s each on 4 vCPUs, summing to 55 s.", "Its runs, timed or not, include those on the perfect crystal, and the semilocal search for the defect's structures."]}}